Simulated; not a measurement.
{"formula": "KNpCl6", "space_group": "P-31c", "property": "band gap", "method": {"name": "HSE06, without phonons or spin–orbit coupling", "program": "dft", "known_error": "We have no test on such magnets, and in our tests on four magnetic dioxides of actinides HSE06 missed the measured gap by 0.3 eV on average."}, "notes": ["HSE06's band edges were sought on its k-mesh, at points where the ground state's bands lie at or near their edges, and where its own levels pointed to a narrower gap. So a place that symmetry doesn't fix is usually taken from those bands, and is only rough.", "Spin–orbit coupling, which is left out, splits a partly filled f shell, and may change this gap markedly.", "Coordinates of k are in the reciprocal axes of the conventional cell.", "The remaining notes are on the crystal's structure and ground state.", "A partly filled 5f shell has several states in r²SCAN, and a calculation can end in one that is up to 0.1 eV per atom above the lowest, with another gap and another ranking of the magnetic orders.", "The ground state's moments on neptunium are the spins alone, without the orbital moments that spin–orbit coupling brings. The real moments on neptunium, and their order, may be quite different, or they may vanish.", "r²SCAN puts the filled 5f levels of neptunium too high and the empty ones too low, so the real gap may be much wider than r²SCAN's, as it was by 1.5 to 2 eV in our tests of three dioxides.", "r²SCAN+rVV10 can choose the wrong magnetic order, or give one to a crystal that really has none."], "caution": "The crystal's structure or ground state is in some doubt; see the notes after the results.", "values": {"band_gap_eV": 2.7, "gap_type": "indirect, but nearly direct", "valence_top_at": "near k = (0.67, −0.33, 0.12)", "conduction_bottom_at": "L", "least_direct_gap_eV": 2.72, "least_direct_gap_at": "L", "band_gap_with_spin_orbit_eV": null}, "structure": {"cell": {"a": 6.715, "c": 12.606}, "sites": [["K", "2c", "1/3", "2/3", 0.25], ["Np", "2b", 0, 0, 0], ["Cl", "12i", 0.0573, 0.33, 0.6159]], "relaxed_in": "r²SCAN+rVV10", "starting_structure": "a calculated one from the Alexandria database"}, "ground_state": {"method": "r²SCAN+rVV10", "program": "dft", "energy_above_hull_meV_per_atom": 21, "band_gap_eV": 1.07, "band_gap_with_spin_orbit_eV": 0.79, "magnetic_order": "antiferromagnetic", "kind_of_order_is_decided_in_this_method": false}, "notes_on_the_results": {"notes": ["HSE06 with spin–orbit coupling isn't set up here for magnets. The change that the coupling makes in r²SCAN+rVV10 would leave a gap of 2.42 eV, but what it does to this partly filled shell there needn't hold in HSE06.", "The remaining notes are on the crystal's structure and ground state.", "The magnetic order is undecided, since the lowest states are too close to rank with confidence.", "The gap depends on the order: in r²SCAN+rVV10 and on the same k-points, another state, with a net moment of 2.0 μB per formula unit, has a gap that is 0.08 eV narrower.", "A run with spin–orbit coupling can settle in several states, so it was started both afresh and from the saved density of a run without the coupling. The start from the density gives the values with the coupling, since it ended 184 meV per Np atom below the fresh start, which had a gap of 0.16 eV. These starts can't rule out a still lower state. Each run that read the density was on the DFT code, and its time includes a repeat of the run that saved it."]}, "run_times": {"this_property": ["HSE06 single point with band energies, 2 runs (16 atoms, 18 k-points, bands at 3 k-points, spin-polarised): 4.0 to 4.5 min each on 16 vCPUs (Intel Xeon).", "PBEsol+U single point, 2 runs (16 atoms, 12 k-points, spin-polarised): 29 to 42 s each on 4 vCPUs (Intel Xeon).", "PBEsol+U search for the lowest filling of the orbitals (16 atoms, 12 k-points, spin-polarised, light settings): 6.0 min on 4 vCPUs (Intel Xeon).", "Together these used 2.8 vCPU-hours."]}}